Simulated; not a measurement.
{"material": "amorphous Al₂O₃", "defect": "interstitial Co", "method": "These results are calculated by density functional theory, in the hybrid HSE06 unless a key names another functional. The film is modelled by 6 periodic cells, with no surface, which were chosen from 8 for a low energy and a wide gap. First the learned potential PET-MAD-S 1.6 quenched them from the melt at about 60 K/ps, with springs to keep hot anions from pairing. r²SCAN then aged each by keeping whichever of over 100 local disturbances lowered it, and r²SCAN+rVV10 relaxed it to zero stress. Plain r²SCAN then relaxed its atoms once more. Each site is a random hollow of a cell. The film only relaxes about the defect, and isn't melted or annealed with it, so an impurity that was there during growth may be bonded otherwise. The search can move the defect by a bond or more, and to another place at each charge. Our plane-wave PAW DFT code relaxed each charge at fixed volume and spin, first in r²SCAN (500 eV) from distorted starts and from the neighbouring charges' structures, and then in HSE06 (450 eV) from the best of those, at the k-point (¼, ¼, ¼), with Γ too for the band edges. Spin–orbit coupling and zero-point motion are left out. Charged cells have Kumagai and Oba's correction, and vertical levels that of Gake et al., both in our own code, with the film's dielectric constants from perturbation theory in r²SCAN, at Γ in one to three of its cells.", "known_error": "In our tests, mostly on vacancies, H and main-group guests in oxides and nitrides, a site's thermodynamic level in HSE06 moved by 0.05 eV in VASP at the same structures (root mean square), by 0.2 in a cell four times as large, and by 0.2 with 60% more starts, which moved a mean of six sites by 0.1. Most hardly moved, and a few by 1 eV or more. Those starts moved HSE06's vertical levels by 0.4 eV, and formation energies in both HSE06 and r²SCAN by 0.2, apart from two sites in Si₃N₄. Where we compared them, HSE06's gaps of such cells lay from about 1.5 eV under measured ones (SiO₂ and AlN) to about 1 over (Nb₂O₅), so whether a level near an edge is in a real film's gap isn't settled.", "check_against_measurements": "In HSE06, eleven vertical levels in amorphous oxides were 0.9 eV from measured absorption, photoemission and detrapping energies (root mean square), which misses our bar of 0.6, though an absorption also has the attraction that these leave out. The error in a change was 1.2 eV, against 2.1 for predicting none. HSE06's thermodynamic levels in two silicate glasses failed against redox potentials in melts: under 80% of pairs were in order, and changes were worse than predicting none. A melt compensates each charge and these cells don't, and the errors follow the defect's charge, by about 1 eV for each unit.", "definitions": "A level is the Fermi level at which two relaxed charges are equal in energy, whatever barrier lies between them. A vertical level keeps the atoms of its first charge, and has no attraction between electron and hole. Each method's edges are its own highest filled and lowest empty levels of the same cell with nothing added. They can be tail states, and they and the film's own traps can lie on the miscoordinated atoms that a fast quench leaves. U is the level at which a charge gains an electron less that at which it loses one. It is given only at sites where every carrier is on or beside the defect, and the spin on the Co changes in both steps with no bond between anions made or broken, so its mean needn't be the difference of the mean levels. A carrier counts as spread if under about half of it lies in a sphere of 15 atoms' volume. So small a cell can't hold a shallow, hydrogen-like state. A state with no unpaired electron is spin-restricted. Each method has its own state of each charge, which is the lowest that it found, except that one with a spread carrier has to be 0.7 eV lower to count, and one with a carrier trapped elsewhere 0.5 eV. Charges that weren't tried can be lower, as the film itself can trap further carriers. A bond is any contact within 0.45 Å of the covalent radii's sum that no third atom bridges at over 80°. Formation energies have the Fermi level at the method's own valence edge, and exchange atoms with fcc Co. They leave out what the glass itself gained, where undoing the defect shows a gain. If the Co held all the change, its formal valence would be the charge. An atom's spin or share is that in its Voronoi cell.", "charges_tried": ["+3", "+2", "+1", "0"], "charges_left_out_as_too_large_for_the_cell": ["+4"], "site": "6 of 6", "place_angstrom": [3.1, 7.53, 1.9], "the_host_cells_atoms_by_number_of_bonds_in_r2scan": {"Al": {"4": 23, "5": 18, "6": 3}, "O": {"2": 2, "3": 60, "4": 4}}, "structure_before_relaxing_made_from_the_r2scan_host": {"lattice_angstrom": [[10.379, -0.126, -0.168], [-0.122, 10.994, 0.298], [-0.164, 0.294, 10.325]], "positions_angstrom": {"Al1": [9.37, 5.5, 9.98], "Al2": [4.65, 4.14, 8.92], "Al3": [6.24, 9.67, 0.53], "Al4": [5.31, 1.0, 8.33], "Al5": [2.15, 4.43, 6.67], "Al6": [9.16, 10.41, 7.39], "Al7": [10.15, 7.38, 1.06], "Al8": [6.72, 7.25, 6.27], "Al9": [5.57, 5.66, 3.26], "Al10": [0.75, 8.6, 6.04], "Al11": [1.83, 10.7, 7.97], "Al12": [3.55, 9.36, 9.43], "Al13": [1.16, 7.33, 8.89], "Al14": [2.05, 1.73, 5.33], "Al15": [7.47, 1.43, 6.8], "Al16": [10.28, 11.08, 3.56], "Al17": [8.65, 8.2, 3.78], "Al18": [3.04, 5.98, 4.01], "Al19": [3.95, 3.55, 1.84], "Al20": [4.0, 6.62, 7.93], "Al21": [2.92, 0.42, 2.65], "Al22": [7.67, 2.97, 0.29], "Al23": [0.22, 1.63, 0.87], "Al24": [8.01, 4.48, 5.14], "Al25": [8.55, 0.62, 9.44], "Al26": [1.61, 8.7, 3.57], "Al27": [1.1, 4.72, 2.21], "Al28": [7.91, 8.29, 9.04], "Al29": [9.87, 2.8, 3.22], "Al30": [7.86, 5.78, 2.03], "Al31": [0.35, 6.05, 4.68], "Al32": [4.38, 8.55, 2.34], "Al33": [7.7, 0.39, 2.15], "Al34": [0.78, 10.07, 10.88], "Al35": [10.03, 5.36, 7.37], "Al36": [4.69, 3.72, 5.64], "Al37": [6.99, 10.04, 4.84], "Al38": [2.98, 2.4, 10.17], "Al39": [3.97, 9.02, 6.15], "Al40": [5.11, 0.81, 4.88], "Al41": [5.52, 6.89, 0.17], "Al42": [7.06, 4.31, 7.69], "Al43": [6.58, 2.65, 3.2], "Al44": [0.52, 2.28, 8.1], "O45": [4.55, 5.19, 4.71], "O46": [7.18, 8.22, 4.81], "O47": [6.41, 8.48, 9.95], "O48": [0.77, 9.97, 4.61], "O49": [6.97, 5.53, 6.29], "O50": [1.69, 1.3, 7.05], "O51": [0.57, 3.09, 1.83], "O52": [8.92, 2.34, 10.09], "O53": [8.6, 4.95, 8.4], "O54": [5.81, 9.51, 2.21], "O55": [10.44, 4.52, 3.46], "O56": [5.61, 1.06, 6.58], "O57": [8.2, 3.13, 3.87], "O58": [7.76, 3.13, 6.46], "O59": [5.17, 9.98, 5.28], "O60": [2.89, 7.78, 8.69], "O61": [2.81, 4.63, 2.67], "O62": [3.76, 3.77, 0.11], "O63": [8.71, 7.18, 10.12], "O64": [7.9, 10.87, 6.22], "O65": [0.64, 3.85, 7.33], "O66": [8.39, 4.48, 0.94], "O67": [7.63, 10.67, 0.83], "O68": [3.2, 5.08, 7.87], "O69": [5.5, 3.97, 2.48], "O70": [1.29, 2.3, 9.73], "O71": [0.74, 8.18, -0.24], "O72": [4.92, 7.58, 6.72], "O73": [1.93, 5.6, 5.42], "O74": [5.42, 2.56, 4.56], "O75": [4.33, 7.06, 3.25], "O76": [9.32, 1.2, 2.35], "O77": [6.41, 3.8, 9.38], "O78": [3.05, 9.62, 2.83], "O79": [6.94, 1.99, 1.59], "O80": [3.31, 0.85, 4.36], "O81": [7.06, 1.18, 8.53], "O82": [4.19, 8.06, 0.6], "O83": [9.46, 1.14, 7.66], "O84": [2.98, 3.16, 5.77], "O85": [8.5, 10.0, 3.59], "O86": [2.47, 8.45, 5.41], "O87": [6.21, 6.28, 1.62], "O88": [0.34, 5.85, 1.19], "O89": [2.14, 10.47, 9.74], "O90": [10.05, 7.63, 4.68], "O91": [1.61, 6.89, 3.4], "O92": [10.93, 8.78, 1.91], "O93": [3.58, 1.74, 1.61], "O94": [5.32, 3.91, 7.24], "O95": [10.02, 11.2, 10.48], "O96": [4.12, 2.17, 8.88], "O97": [3.39, 10.0, 7.56], "O98": [0.5, 5.73, 9.14], "O99": [4.87, 10.58, 9.69], "O100": [1.16, 11.48, 2.37], "O101": [6.63, 0.63, 3.67], "O102": [5.1, 6.08, 9.18], "O103": [7.79, 7.94, 7.4], "O104": [0.53, 7.24, 7.24], "O105": [0.4, 9.88, 7.29], "O106": [7.31, 5.49, 3.72], "O107": [0.53, 1.77, 4.43], "O108": [8.49, 9.93, 8.92], "O109": [8.81, 7.24, 2.33], "O110": [9.52, 5.26, 5.68], "Co111": [3.1, 7.53, 1.9]}}, "gap_in_hse06_ev": 5.28, "gap_in_r2scan_ev": 4.16, "levels": [{"charges": "+3/+2", "above_valence_edge_in_hse06_ev": -0.35, "below_conduction_edge_in_hse06_ev": 5.63, "above_valence_edge_in_r2scan_ev": -0.72, "notes_on_hse06": ["Here it lies below the valence edge, so charge +3 is at best metastable."]}, {"charges": "+2/+1", "above_valence_edge_in_hse06_ev": 3.02, "below_conduction_edge_in_hse06_ev": 2.26, "above_valence_edge_in_r2scan_ev": 1.9}, {"charges": "+1/0", "above_valence_edge_in_hse06_ev": 4.72, "below_conduction_edge_in_hse06_ev": 0.55, "above_valence_edge_in_r2scan_ev": 3.66}], "vertical_levels": [{"from_charge": "+3", "to_charge": "+2", "above_valence_edge_in_hse06_ev": 0.93, "below_conduction_edge_in_hse06_ev": 4.35}, {"from_charge": "+2", "to_charge": "+1", "above_valence_edge_in_hse06_ev": 4.39, "below_conduction_edge_in_hse06_ev": 0.88}, {"from_charge": "+1", "to_charge": "+2", "above_valence_edge_in_hse06_ev": 1.3, "below_conduction_edge_in_hse06_ev": 3.98}, {"from_charge": "0", "to_charge": "+1", "above_valence_edge_in_hse06_ev": 3.2, "below_conduction_edge_in_hse06_ev": 2.08}], "u_by_charge_in_hse06_ev": {"+2": 3.37, "+1": 1.7}, "states_in_hse06": [{"charge": "+3", "unpaired_electrons": 4, "carriers": "on or beside the defect", "formation_energy_in_r2scan_ev": -1.22, "correction_included_in_hse06_ev": 2.66, "bonds_of_the_added_Co": "O at 1.82, O at 1.88, O at 1.93, O at 1.94, O at 2.31 Å", "atoms_with_most_spin": [{"atom": "Co111", "spin": 3.17}, {"atom": "O98", "spin": 0.2, "from_the_added_atom_angstrom": 1.8, "bonds": "Co at 1.82, Al at 1.84, Al at 1.98, Al at 2.03 Å"}, {"atom": "O62", "spin": 0.18, "from_the_added_atom_angstrom": 1.9, "bonds": "Al at 1.80, Co at 1.88, Al at 1.88 Å"}, {"atom": "O68", "spin": 0.15, "from_the_added_atom_angstrom": 1.9, "bonds": "Al at 1.76, Al at 1.81, Co at 1.93 Å"}], "other_minima": [{"uncorrected_energy_over_this_in_hse06_ev": 0.11, "unpaired_electrons": 2}], "unpaired_electrons_tried_in_either_method": [0, 2, 4], "starts": {"HSE06": 2, "r²SCAN": 26}, "largest_force_ev_per_angstrom": 0.012, "relaxed_positions_of_atoms_that_moved_over_0.15_angstrom": {"Al2": [4.77, 4.01, 9.01], "Al5": [2.1, 4.42, 6.5], "Al13": [1.16, 7.5, 8.96], "Al19": [3.83, 3.44, 1.75], "Al23": [0.07, 1.62, 0.99], "Al34": [0.83, 10.25, 11.14], "Al35": [9.98, 5.5, 7.31], "Al38": [2.97, 1.64, 10.03], "O62": [3.6, 3.84, 0.02], "O63": [8.96, 7.31, 10.01], "O68": [2.97, 5.11, 7.87], "O69": [5.38, 3.87, 2.41], "O70": [1.46, 2.52, 9.5], "O71": [1.01, 8.35, -0.08], "O89": [2.29, 10.84, 9.87], "O92": [10.78, 8.85, 2.04], "O93": [3.54, 1.61, 1.47], "O94": [5.22, 4.05, 7.28], "O95": [10.14, 11.34, 10.36], "O96": [4.26, 2.13, 8.98], "O98": [0.66, 5.75, 9.2], "O106": [7.2, 5.38, 3.73], "Co111": [2.06, 4.11, -1.02]}}, {"charge": "+2", "unpaired_electrons": 3, "carriers": "on or beside the defect", "lowest_of_the_charges_tried_at_fermi_levels": "below 3.02 eV", "formation_energy_in_r2scan_ev": -1.94, "correction_included_in_hse06_ev": 1.38, "bonds_of_the_added_Co": "O at 1.90, O at 2.02, O at 2.04, O at 2.07, O at 2.33 Å", "atoms_with_most_spin": [{"atom": "Co111", "spin": 2.73}], "unpaired_electrons_tried_in_either_method": [1, 3], "starts": {"HSE06": 1, "r²SCAN": 20}, "largest_force_ev_per_angstrom": 0.015, "relaxed_positions_of_atoms_that_moved_over_0.15_angstrom": {"Al13": [1.12, 7.51, 8.89], "Al34": [0.82, 10.19, 11.03], "Al35": [9.96, 5.5, 7.33], "Al38": [3.05, 2.09, 10.16], "O62": [3.64, 3.65, 0.08], "O68": [3.04, 5.08, 7.93], "O70": [1.36, 2.45, 9.65], "O71": [0.84, 8.29, -0.14], "O89": [2.2, 10.64, 9.82], "O102": [4.99, 6.02, 9.25], "Co111": [1.95, 4.16, -0.9]}}, {"charge": "+1", "unpaired_electrons": 2, "carriers": "on or beside the defect", "lowest_of_the_charges_tried_at_fermi_levels": "above 3.02 eV and below 4.72 eV", "formation_energy_in_r2scan_ev": -0.04, "correction_included_in_hse06_ev": 0.46, "bonds_of_the_added_Co": "O at 1.88, O at 1.96, O at 2.23 Å", "atoms_with_most_spin": [{"atom": "Co111", "spin": 1.94}], "unpaired_electrons_tried_in_either_method": [0, 2, 4], "starts": {"HSE06": 2, "r²SCAN": 23}, "largest_force_ev_per_angstrom": 0.02, "relaxed_positions_of_atoms_that_moved_over_0.15_angstrom": {"Co111": [2.2, 4.81, -0.46]}}, {"charge": "0", "unpaired_electrons": 1, "carriers": "on or beside the defect", "lowest_of_the_charges_tried_at_fermi_levels": "above 4.72 eV", "formation_energy_in_r2scan_ev": 3.62, "bonds_of_the_added_Co": "O at 1.93, O at 1.93, Al at 2.58 Å", "atoms_with_most_spin": [{"atom": "Co111", "spin": 1.42}, {"atom": "Al27", "spin": -0.17, "from_the_added_atom_angstrom": 2.6, "bonds": "O at 1.75, O at 1.77, O at 1.84, O at 1.86, Co at 2.58 Å"}], "other_minima": [{"uncorrected_energy_over_this_in_hse06_ev": 0.61, "unpaired_electrons": 3}], "unpaired_electrons_tried_in_either_method": [1, 3], "starts": {"HSE06": 2, "r²SCAN": 22}, "largest_force_ev_per_angstrom": 0.016, "relaxed_positions_of_atoms_that_moved_over_0.15_angstrom": {"Al27": [1.18, 4.68, 2.02], "O61": [2.82, 4.54, 2.84], "O88": [0.11, 5.87, 1.29], "Co111": [2.25, 4.7, -0.33]}}]}